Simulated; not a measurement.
{"formula": "Ca2ScHfAs4", "space_group": "P2/m", "property": "orbital make-up of the electronic states", "method": {"name": "r²SCAN, with Löwdin's projections of the states", "program": "our DFT code", "known_error": "In our tests on 61 crystals, our DFT code and VASP agreed within 0.05 eV on a centre and 1 point on a share nine times in ten, but another choice of orbitals often changes a share by 10 to 60% of itself, and typically moves a centre by 0.1 eV, or by 0.3 for an early metal's d and 0.7 for a metal's p."}, "notes": ["Our DFT code projects the states on free atoms' orbitals, made orthogonal by Löwdin's method, and our own script averages over energy, so counts and shares are approximate.", "A shell's centre is the mean energy of the middle 80% of its filled states, over all its element's atoms, and its marks are the means around their 10% and 90% points. Its count includes its share of the bonds, so a formally empty shell has one too.", "Energies are from the Fermi level, and states are counted down to −17 eV. A shell may have gaps between its marks, so its centre is a mean and needn't be a level. Weight in a distant band can pull a mark far out, and the centre too.", "Densities of states are of both spins, and are converged to about 5%, except beside narrow peaks and in dips. Those at the Fermi level are averaged over about 0.1 eV, so beside a steep edge they take in its tail.", "The rest of the states lies in shells that aren't named, such as most elements' outer s, or in no orbital, as between the atoms. Most metals' empty p shells aren't projected on, so their neighbours' counts and shares take in part of that weight.", "The empty d shell of Ca is projected on for the shares, and not for the counts.", "The d shells of Ca and Sc are wide enough to take in part of the neighbours' states, so their weight in the filled states and at the Fermi level can be too high.", "These states are calculated without spin–orbit coupling, which would split Hf 5d."], "values": {"filled_shells": {"Sc 3d": {"electrons_per_atom": 1.7, "centre_eV": null, "lower_mark_eV": null, "upper_mark_eV": -0.6}, "Hf 5d": {"electrons_per_atom": 2.7, "centre_eV": null, "lower_mark_eV": null, "upper_mark_eV": -1.0}, "As 4s": {"electrons_per_atom": 1.7, "centre_eV": -9.93, "lower_mark_eV": -10.6, "upper_mark_eV": -8.5}, "As 4p": {"electrons_per_atom": 4.3, "centre_eV": -1.79, "lower_mark_eV": -3.3, "upper_mark_eV": -0.5}}, "states_at_the_fermi_level_per_eV_per_atom": 0.28, "mean_states_per_eV_per_atom_in_ranges_from_the_fermi_level": {"−1.5 to 0 eV": 0.81, "−0.3 to 0 eV": 0.38, "0 to 0.3 eV": 0.23, "0 to 1.5 eV": 0.13}, "shares_at_the_fermi_level_percent": {"As 4p": 73, "Ca 3d": 12, "Sc 3d": 7, "Hf 5d": 6, "As 4s": 1, "the rest": 2}, "states_at_the_fermi_level_per_eV_per_atom_of_its_element": {"Ca 3d": 0.13, "Sc 3d": 0.14, "Hf 5d": 0.14, "As 4s": 0.004, "As 4p": 0.4}}, "structure": {"cell": {"a": 6.869, "b": 3.96, "c": 7.146, "beta": 108.6}, "sites": [["Ca", "1a", 0, 0, 0], ["Ca", "1e", 0.5, 0.5, 0], ["Sc", "1f", 0, 0.5, 0.5], ["Hf", "1g", 0.5, 0, 0.5], ["As", "2m", 0.2444, 0, 0.7229], ["As", "2n", 0.2621, 0.5, 0.2773]], "relaxed_in": "r²SCAN", "starting_structure": "a calculated one from the Alexandria database"}, "ground_state": {"method": "r²SCAN", "program": "our DFT code", "energy_above_hull_meV_per_atom": 40, "magnetic_order": "none"}, "notes_on_the_results": {"notes": ["Part of Sc 3d lies far down, among the s bands, which pull its lower mark down to −6.9 eV, and can pull its centre too, which comes out at −1.72 eV, so neither is given as a value.", "Part of Hf 5d lies far down, among the s bands, which pull its lower mark down to −8.5 eV, and can pull its centre too, which comes out at −2.62 eV, so neither is given as a value.", "Within 1.5 eV of the Fermi level the density of states, per eV and atom and averaged over about 0.1 eV, is highest (1.12) at −1.10 eV. It stays above half of that from −2.18 to −0.38 eV, which reaches beyond those 1.5 eV. Within 1.5 eV of the Fermi level it is lowest (0.053) at +0.85 eV."]}, "run_times": {"this_property": ["Our DFT code, r²SCAN single point with density of states, 2 runs (8 atoms, 324 k-points, 1,700-point k-mesh for the density of states): 35 s each on 16 vCPUs (AMD EPYC).", "Of these, the runs added for the analysis of the shells (methods run: r²SCAN) used 9.3 vCPU-minutes.", "Of these, the runs added for the analysis of the Fermi level (methods run: r²SCAN) used 9.3 vCPU-minutes.", "A calculation may also rest on runs that weren't added for it."]}}